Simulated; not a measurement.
{"formula": "La2Pd9Ag", "space_group": "P4/mmm", "property": "Bader charges", "method": {"name": "r²SCAN, with Bader's analysis of the density", "program": "our DFT code", "known_error": "In our tests on over 100 crystals, our DFT code's and VASP's mean charges of an element differed by 0.01 e in the median, and by about 0.3 e at most, in perchlorates, where our DFT code's match a calculation with all the electrons."}, "notes": ["Sites are numbered by element in the order of the structure's list, and are given only where an element's atoms differ by 0.05 e or more.", "A Bader charge is not an oxidation state: in a salt it's usually smaller, and in an alloy it also counts how the atoms share the space.", "Our own script averages the atoms' charges, and gives any maximum of the density on a bond between two like atoms of a non-metal or metalloid to those atoms.", "Electrons between the atoms, as in an electride, count as an atom's unless the density has a maximum there."], "structure": {"cell": {"a": 4.168, "c": 12.135}, "sites": [["La", "2g", 0, 0, 0.3223], ["Pd", "1c", 0.5, 0.5, 0], ["Pd", "2e", 0, 0.5, 0.5], ["Pd", "2h", 0.5, 0.5, 0.3288], ["Pd", "4i", 0, 0.5, 0.1543], ["Ag", "1a", 0, 0, 0]], "relaxed_in": "r²SCAN", "starting_structure": "a calculated one from the Alexandria database"}, "values": {"mean_charges_e": {"La": 1.47, "Pd": -0.34, "Ag": 0.15}, "charges_of_unlike_sites_e": {"Pd1": -0.11, "Pd2": -0.45, "Pd3": -0.46, "Pd4": -0.3}, "mean_basin_volumes_Å3": {"La": 17.9, "Pd": 17.7, "Ag": 15.6}}, "ground_state": {"method": "r²SCAN", "program": "our DFT code", "energy_above_hull_meV_per_atom": 53, "magnetic_order": "none"}, "run_times": {"this_property": ["Our DFT code, r²SCAN single point with Bader charges (12 atoms, 432 k-points): 48 s on 4 vCPUs (Intel Xeon)."]}}